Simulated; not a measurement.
{"formula": "Ti3Se4", "space_group": "C2/m", "property": "effective masses", "method": {"name": "HSE06 without spin–orbit coupling or phonons, as the bare bands' conductivity masses, averaged over each edge's carriers at 300 K", "program": "dft"}, "notes": ["Holes at 300 K, from the DFT code's levels in HSE06, without spin–orbit coupling, which isn't set up here for magnets. The sums are on a k-mesh of 3,672 points, which is filled where there are carriers. HSE06's levels were found at 771 distinct points, and give a gap of 0.16 eV.", "HSE06 can hold up moments and open a false gap in a compound that is really a metal, as many with one d electron or a mixed valence are.", "The remaining notes are on the crystal's structure and ground state.", "A real form can lie above another if it is made at high pressure or temperature. DFT can also misrank two forms, as r²SCAN puts rutile above anatase, and hcp Co above bcc.", "Without a U, r²SCAN can turn an insulating sulfide or selenide with moments into a metal, as r²SCAN did GaV₄S₈ in our tests, though most such metals had no gap in HSE06 either.", "r²SCAN can give a metal moments that are too large, or that the real one lacks, and can choose the wrong order."], "caution": "Some of these results are doubtful; see the notes after them.", "structure": {"cell": {"a": 13.639, "b": 3.615, "c": 6.459, "beta": 117.57}, "sites": [["Ti", "2a", 0, 0, 0], ["Ti", "4i", 0.2523, 0, 0.2944], ["Se", "4i", 0.1133, 0, 0.4523], ["Se", "4i", 0.3656, 0, 0.0291]], "relaxed_in": "r²SCAN", "starting_structure": "a calculated one from the Materials Project"}, "values": {"electron_mass_mₑ": 0.93, "electron_mass_in_the_lightest_direction_mₑ": 0.35, "electron_mass_in_the_heaviest_direction_mₑ": "over 50", "electron_density_of_states_mass_mₑ": 2.0, "effective_density_of_conduction_states_at_300_K_per_cm3": 7.2e+19, "hole_mass_mₑ": 0.86, "hole_mass_in_the_lightest_direction_mₑ": 0.5, "hole_mass_in_the_heaviest_direction_mₑ": 24, "hole_density_of_states_mass_mₑ": 2.3, "effective_density_of_valence_states_at_300_K_per_cm3": 8.8e+19}, "ground_state": {"method": "r²SCAN", "program": "dft", "energy_above_hull_meV_per_atom": 10, "magnetic_order": "antiferromagnetic", "kind_of_order_is_decided_in_this_method": false}, "notes_on_the_results": {"notes": ["Electrons at 300 K, from the DFT code's levels in HSE06, without spin–orbit coupling, which isn't set up here for magnets. The sums are on a k-mesh of 1,632 points, which is filled where there are carriers. HSE06's levels were found at 309 distinct points, and give a gap of 0.22 eV.", "Over all their valleys, the conductivity mass is 0.35 mₑ along b, 2.81 at 27° from the normal to the bc plane and 65 at 27° from c, with a harmonic mean of 0.93. The density-of-states mass is 2.03 mₑ, and so the complexity factor is 3.2, which is that mass over the conductivity mass's harmonic mean in all three directions, both unrounded, to the power 3/2. Among the calculated states within 0.1 eV of the edge, the next band of its spin lies at least 0.19 eV higher at the same wavevector.", "A mass over 50 mₑ is only rough.", "The magnetic cell is twice as large as the crystal's primitive cell. That folds the bands, so the next band can be the same one, brought from another wavevector.", "In these bands the largest site moment is 1.23 μB, against r²SCAN's 0.77 μB. The masses are averaged over any magnetic domains, with the moments held in their order, which a real crystal may have lost at 300 K.", "The least direct gap is only 0.50 eV. Light masses often go nearly as that gap, and then share HSE06's error in it. Their mean at 300 K can be well above the mass at the edge itself.", "Over all their valleys, the conductivity mass is 0.50 mₑ along b, 0.70 at 28° from the normal to the bc plane and 24.1 at 28° from c, with a harmonic mean of 0.86. The density-of-states mass is 2.32 mₑ, and so the complexity factor is 4.4, which is that mass over the conductivity mass's harmonic mean in all three directions, both unrounded, to the power 3/2. Among the calculated states within 0.1 eV of the edge, the next band of its spin lies at least 0.44 eV lower at the same wavevector.", "The remaining notes are on the crystal's structure and ground state.", "The crystal lies 10 meV per atom above another structure of this formula, one from the Materials Project in space group P6_3/m.", "The magnetic order is undecided, since the lowest states are too close to rank with confidence."], "on_the_method": {"known_error": "We have no test on magnets or on so narrow a gap, and in our tests on 15 crystals without moments and with gaps over 1 eV, HSE06's electron masses were typically 10% from the measured ones, while holes' are less sure."}}, "run_times": {"this_property": ["HSE06 single point with band energies, 151 runs (14 atoms, 54 k-points, spin-polarised): from 6.0 min (bands at 1 k-point) to 37 min (bands at 8 k-points) on 16 vCPUs, summing to 39 h.", "PBEsol+U single point, 2 runs (14 atoms, 15 k-points, spin-polarised): 18 s to 4.7 min each on 4 vCPUs.", "PBEsol+U search for the lowest filling of the orbitals (14 atoms, 15 k-points, spin-polarised, light settings): 3.7 min on 4 vCPUs (AMD EPYC).", "Together these used 631 vCPU-hours."]}}